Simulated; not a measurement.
{"formula": "MoS2", "space_group": "R3m", "property": "a dopant's or impurity's charge states, levels and formation energy", "of": {"defect": "Se on S's site", "site": ["S", "3a", 0, 0, 0.417]}, "series": ["Guests on S's site in MoS2 (R3m)", "Se on S's site in different crystals"], "results": {"r²SCAN+rVV10": {"method": {"name": "r²SCAN+rVV10 supercell at one k-point, searched from several starting structures in PBEsol, corrected for its size, and set against HSE06's band edges, with the energies of the states that are stable or nearly so from a larger supercell of 96 atoms at four k-points", "program": "VASP 6.6.1 for the supercells and the alignment of the band edges, and our DFT code for the host's permittivities, gap in HSE06 and competing phases, with our own scripts for the search, the relaxations and the size correction", "known_error": "As it's run here, against 16 measured levels of s and p elements on a site (12 in Si or Ge), this method was 0.09 eV off on average, or 7% of the gap (34% at worst), where guessing mid-gap is 31% off. That passed our mark. It gave no value for 2 more. The tests of the method as it's run here weren't blind: the calculation, and our rules for which values count, were refined after results on those cases had been seen, though nothing was fitted to them. Formation energies were checked only for 8 interstitial 3d metals in Si, and were 0.43 eV (16%) from measured ones on average, and mostly too low.", "formation_energies": "They are VASP's, all raised by 0.01 eV, which is our DFT code's difference from it on single points at a charge of 0, each with its own elements. That is because VASP's PAW files here are lighter."}, "values": {"host_band_gap_in_HSE06_eV": 1.43, "stable_charges": [0], "transition_levels": [], "formation_energy_with_fermi_level_at_valence_band_top_eV": {"0": 0.02}, "formation_energy_with_fermi_level_in_mid_gap_eV": 0.02, "growth_for_these_energies": {"favours_the_defect": "most", "chemical_potentials_from_elements_at_0_K_eV": {"Se": 0.0, "S": -0.35}, "in_equilibrium_with": ["solid Mo₃Se₄S₂ from our own calculations"]}}, "bader_charges": {"method": "Bader's partition of r²SCAN+rVV10's density in our DFT code, on VASP's structures and spins, in units of e. They are usually much smaller than formal charges.", "by_the_cell's_charge": {"0": {"guest": -0.45, "atom_that_it_replaces": -0.66, "nearest_neighbours": [{"element": "Mo", "count": 3, "mean_charge": 1.28, "in_the_perfect_crystal": 1.33}]}}}, "second_code": {"method": "Our DFT code repeated the stable states in r²SCAN+rVV10 as single points on VASP's structures and spins, with its own PAW files and its own energies of the elements. It then searched each for a lower electronic state, with the spin free and the atoms held. The structures, the band edges, any change in a larger supercell and any hydrogen-like estimate are taken from the first calculation, so those aren't checked.", "formation_energy_from_the_elements_in_mid_gap": {"VASP_eV": 0.36, "dft_eV": 0.37, "difference_as_percent": 1.7}, "search_by_charge": {"0": "It found no state more than 0.05 eV lower."}}}, "HSE06": {"method": {"name": "HSE06 supercell at one k-point, with the atoms relaxed from where r²SCAN+rVV10 left them after a search in PBEsol, and corrected for its size, with r²SCAN+rVV10's changes of energy in a larger supercell of 96 atoms at four k-points", "program": "Our DFT code, after the semilocal runs in VASP 6.6.1, with our own scripts for the search, the relaxations and the size correction", "known_error": "As it's run here, against 18 measured levels of s and p elements on a site (13 in Si or Ge), this method was 0.08 eV off on average, or 9% of the gap (36% at worst), and mostly too high, where guessing mid-gap is 32% off. That passed our mark. The tests of the method as it's run here weren't blind: the calculation, and our rules for which values count, were refined after results on those cases had been seen, though nothing was fitted to them."}, "values": {"host_band_gap_eV": 1.3, "stable_charges": [0], "transition_levels": []}}, "DD-RSH-CAM": {"method": {"name": "DD-RSH-CAM supercell at one k-point, with the atoms relaxed from where r²SCAN+rVV10 left them after a search in PBEsol, and corrected for its size, with r²SCAN+rVV10's changes of energy in a larger supercell of 96 atoms at four k-points", "program": "Our DFT code, after the semilocal runs in VASP 6.6.1, with our own scripts for the search, the relaxations and the size correction", "known_error": "As it's run here, against 16 measured levels of s and p elements on a site (13 in Si or Ge), this method was 0.10 eV off on average, or 10% of the gap (42% at worst), and mostly too high, where guessing mid-gap is 31% off. That passed our mark. It gave no value for 2 more. The tests of the method as it's run here weren't blind: the calculation, and our rules for which values count, were refined after results on those cases had been seen, though nothing was fitted to them."}, "values": {"host_band_gap_eV": 1.32, "stable_charges": [0], "transition_levels": []}}}, "agreement": "The functionals r²SCAN+rVV10, HSE06 and DD-RSH-CAM agree that this defect stays neutral, with no donor or acceptor level. These results aren't independent: the hybrids start from r²SCAN+rVV10's structures and spins, or from each other's, and try no other charge, and r²SCAN+rVV10 takes HSE06's band edges.", "formation_energy_from_the_elements_in_mid_gap": {"about": "The guest comes from its element at 0 K, and any atom that it replaces returns to its own, so no compound limits their chemical potentials. The Fermi level is in the middle of HSE06's gap, and each method has its own lowest charge there. The elements have r²SCAN's structures and magnetic orders in each method, but for weak moments and moves worth under 0.05 eV, and any change that r²SCAN found in a larger supercell is added in each. Unless it's noted otherwise, the r²SCAN and rev-vdW-DF2 values are VASP's, shifted by our DFT code's difference from it on single points in r²SCAN. The HSE06 value comes from the same code and supercells as its levels, with no dispersion forces. The rev-vdW-DF2 value comes from single points in VASP on r²SCAN's structures and spins, at each charge within 0.5 eV of the lowest in r²SCAN. HSE06's and rev-vdW-DF2's formation energies haven't been checked against measurements.", "r²SCAN+rVV10": {"program": "VASP, shifted towards our DFT code", "charge": 0, "energy_eV": 0.37}, "HSE06": {"program": "our DFT code", "charge": 0, "energy_eV": 0.31, "by_charge_with_fermi_level_at_valence_band_top_eV": {"0": 0.31}}, "rev-vdW-DF2": {"program": "VASP, shifted towards our DFT code", "charge": 0, "energy_eV": 0.39}, "agreement": {"on_the_sign": "they agree", "spread_eV": 0.08, "spread_as_percent_of_the_mean_size": 22}}, "explaining_quantities": {"about": "These are for the first supercell, and the charges that came out stable, except those whose energy is only an estimate. Each functional relaxes from the last one's structure, and stops once it's predicted to gain under 8 meV more (16 in r²SCAN, after its first step), so distances may be a few hundredths of an Å off its own minimum, or still the last one's. One k-point can split bonds that should be equal, by as much as 6% for a soft centre in a narrow gap, and so a splitting of that size doesn't show a real distortion. A guest's move off its site may be false too. Orbitals are Kohn–Sham ones at the supercell's one k-point, which misses the band edges, and count from that functional's own valence-band top with no correction for the cell's charge, so they aren't transition levels. The nearest atoms needn't all be bonded.", "host_band_edges_on_r²SCAN+rVV10's_structure_with_the_mean_potentials_aligned": {"r²SCAN+rVV10": {"valence_band_top_eV": 0.0, "conduction_band_bottom_eV": 1.03}, "HSE06": {"valence_band_top_eV": -0.29, "conduction_band_bottom_eV": 1.14}}, "host_static_permittivity_in_r²SCAN_principal_values": [5.9, 14.9, 14.9], "r²SCAN+rVV10": {"moments_and_shares": "within VASP's atomic spheres", "nearest_atoms_of_the_replaced_atom_Å": {"Mo": [2.4, 2.4, 2.4]}, "by_charge": {"0": {"no_atom_moved_in_this_functional": true, "nearest_atoms_Å": {"Mo": [2.52, 2.53, 2.53]}, "guest_off_its_site_Å": 0.17, "largest_move_of_a_host_atom_Å": 0.04, "the_cell's_moment_μB": 0, "highest_filled_orbital": {"eV": -0.52, "percent_on_the_guest": 1}, "lowest_empty_orbital": {"eV": 1.13, "percent_on_the_guest": 1}}}}, "HSE06": {"moments_and_shares": "Hirshfeld's and Voronoi's, in our DFT code", "nearest_atoms_of_the_replaced_atom_Å": {"Mo": [2.39, 2.39, 2.39]}, "by_charge": {"0": {"no_atom_moved_in_this_functional": true, "nearest_atoms_Å": {"Mo": [2.51, 2.51, 2.51]}, "guest_off_its_site_Å": 0.17, "largest_move_of_a_host_atom_Å": 0.04, "the_cell's_moment_μB": 0, "highest_filled_orbital": {"eV": -0.6, "percent_on_the_guest": 1}, "lowest_empty_orbital": {"eV": 1.53, "percent_on_the_guest": 1}}}}, "DD-RSH-CAM": {"moments_and_shares": "Hirshfeld's and Voronoi's, in our DFT code", "nearest_atoms_of_the_replaced_atom_Å": {"Mo": [2.39, 2.39, 2.39]}, "by_charge": {"0": {"no_atom_moved_in_this_functional": true, "nearest_atoms_Å": {"Mo": [2.51, 2.51, 2.51]}, "guest_off_its_site_Å": 0.17, "largest_move_of_a_host_atom_Å": 0.04, "the_cell's_moment_μB": 0, "highest_filled_orbital": {"eV": -0.58, "percent_on_the_guest": 1}, "lowest_empty_orbital": {"eV": 1.55, "percent_on_the_guest": 1}}}}}, "structure": {"host": {"relaxed_in": "r²SCAN+rVV10", "relaxed_by": "our DFT code", "cell": {"a": 3.175, "c": 18.585}, "sites": [["Mo", "3a", 0, 0, 0], ["S", "3a", 0, 0, 0.2497], ["S", "3a", 0, 0, 0.417]], "starting_structure": "a measured one from the Crystallography Open Database"}, "defect_in_r²SCAN+rVV10": {"supercell_vectors_Å": [[6.351, -3.667, -6.195], [0.0, 7.333, -6.195], [6.351, 3.667, 6.195]], "the_16_nearest_atoms_from_the_guest_by_charge_Å": {"0": [["Mo", 0.0, -1.85, -1.72], ["Mo", -1.61, 0.93, -1.71], ["Mo", 1.61, 0.93, -1.71], ["S", 3.19, 0.0, -0.17], ["S", -3.19, 0.0, -0.17], ["S", 1.6, -2.76, -0.17], ["S", -1.6, -2.76, -0.17], ["S", 1.6, 2.77, -0.17], ["S", -1.6, 2.77, -0.17], ["S", 0.0, 0.0, -3.24], ["S", 0.0, -1.84, 2.91], ["S", 1.59, 0.92, 2.91], ["S", -1.59, 0.92, 2.91], ["Mo", -3.17, -1.83, -1.72], ["Mo", 3.18, -1.83, -1.72], ["Mo", 0.0, 3.67, -1.72]]}}}, "notes": {"on all the methods": ["Charges from +2 to −2 were calculated, in a supercell of 48 atoms whose images lie 9.6 Å apart. There, at one mean-value k-point, away from Γ, VASP relaxed 36 defect structures with PBEsol, and then, with r²SCAN+rVV10, the best at each charge that the defect held. A relaxation stops, often at its first step in the second functional, once it is predicted to gain under 4 meV more in the first or 8 meV in the second (16 after its first step), and that gain is counted. One that runs out of steps may have up to 50 meV left. The size correction (after Kumagai and Oba) uses a static permittivity of 5.9 to 14.9 by axis. That correction takes the crystal as uniform, and served for the search's comparisons of sites, structures and spins in PBEsol and r²SCAN+rVV10, and for relaxation energies. For the formation energies and levels it was then replaced, in each functional and supercell, by a like correction for a Gaussian charge in a stack of dielectric slabs, one for each layer, with 0.7 Å of vacuum between them and the same overall permittivities. That includes a dipole across the nearest gap between layers, whose size was matched to the far atoms' potentials. None of the tests against measurements used the slabs. Of the structures in PBEsol, 4 began from random distortions on the reported site, at a charge of 0. Where PBEsol left other forms near the best there, the lowest few were relaxed in r²SCAN+rVV10 too. That stage found no clearly lower state that is counted. Each of two sites of S had its own search through the charges. The numbers here are for the site S2, on which the defect costs least in r²SCAN+rVV10, to within 0.1 eV, in mid-gap.", "Each layer's mean position in its plane was held, since in a supercell one defect can make whole layers slide, as it couldn't in a large crystal.", "The levels on the other site are only for information, and are from r²SCAN+rVV10's energies in the first supercell, counted from HSE06's valence-band top. On S1 it costs 0.01 eV more in mid-gap, and has no level in the gap.", "An electron that might trap itself beside it wasn't sought.", "Only the nearest neighbours are listed, so longer bonds may be left out.", "An element's sites are numbered in the order in which the structure lists them.", "Every value leaves out spin–orbit coupling, which in r²SCAN+rVV10 narrows the host's gap by 0.03 eV (3%).", "The host was relaxed with its symmetry kept. On a coarser k-mesh that both codes took, VASP's gap with the supercell's PAW files differs from our DFT code's in HSE06 by +0.014 eV (+1.0%), and in DD-RSH-CAM by +0.005 eV (+0.4%).", "DD-RSH-CAM's share of exact exchange comes from the electronic permittivity in r²SCAN, and wasn't made self-consistent. Fitted to the screening in the random-phase approximation on r²SCAN's bands, its inverse range is 1.39 Å⁻¹.", "The search can still miss a lower structure. In 91 settled defects of a random sample, twelve further random starting structures at each charge that they held lowered the least energy at some Fermi level by over 0.1 eV in 11, in r²SCAN's first supercell. The median of those falls was 0.4 eV (17% of the gap), and the largest 1.9 eV. Counting unstable charges too, 27 of 424 states fell by over 0.1 eV. This record's values include no such further random structures.", "To scale any error here, 0.1 eV is 7% of this crystal's gap in HSE06. The tests and other runs of ours that the methods' notes cite mostly used earlier builds of the programs."], "on r²SCAN+rVV10": ["Aligned by the mean electrostatic potential, HSE06's valence-band top lies 0.29 eV below r²SCAN+rVV10's, and its conduction-band bottom 0.11 eV above r²SCAN+rVV10's, whose gap is 1.03 eV with the supercell's settings. Unless it is said below, a deep level stays put while those edges move, so its depth changes by that edge's shift.", "With r²SCAN+rVV10, VASP also relaxed the states that are stable or nearly so in a larger supercell, of 96 atoms whose images lie 12.7 Å apart, and corrected them likewise. That changed their energies by 0.00 eV at 0. In that cell they and the perfect crystal were last relaxed with four k-points in place of one, which by itself changed their energies by up to 0.01 eV. The results include those changes, while the structures are the first cell's. Any other charge takes the change of the nearest one that was repeated. Counting from the valence-band top, the first cell alone gave no level in the gap.", "The defect is neutral at every Fermi level, with no level in the gap.", "At a charge of 0, it has 3 Mo at 2.53 Å, where S had 3 Mo at 2.40 Å.", "The chemical potentials rest on energies at 0 K in r²SCAN+rVV10, by our DFT code, of the elements, the host and any competing phases, each relaxed within its symmetry and searched for lower magnetic states in small cells. Those phases were picked from lists of known and predicted crystals by earlier calculations and learned potentials' estimates, so one may have been missed. Unmeasured cells that seem to be only the host with a little of the guest weren't counted.", "The formation energy depends only on the difference between the two chemical potentials, and other pairs may give the same.", "The potentials depend on a compound of which our lists have no measured structure. If it isn't really so stable, the defect would usually cost less."], "on HSE06": ["Our DFT code then relaxed the perfect cell and one of the defect's structures in HSE06, on the same lattice but without dispersion forces. The perfect cell's atoms moved by up to 0.02 Å, which gained 0.12 eV, and the defect's structures were given the same moves beforehand. The valence-band top and the gap of 1.30 eV are HSE06's by our DFT code for the crystal's own cell, whose atoms were relaxed likewise, but on a k-mesh and with its symmetry kept. That narrowed the gap by 0.13 eV.", "At each structure's end our DFT code searched for a lower electronic state, with the net spin free. The atoms were held in that search, so it can miss a state that is lower only once they have moved. For the states that count it found none more than 0.03 eV lower.", "With r²SCAN+rVV10, VASP also relaxed the states that are stable or nearly so in a larger supercell, of 96 atoms whose images lie 12.7 Å apart, and corrected them likewise. That changed their energies by 0.00 eV at 0. In that cell they and the perfect crystal were last relaxed with four k-points in place of one, which by itself changed their energies by up to 0.01 eV. HSE06 wasn't run in that cell, and its energies at those charges are given the same changes. Any other charge takes the change of the nearest one that was repeated.", "The defect is neutral at every Fermi level, with no level found in the gap. No positive state was found to be stable in the gap. No negative state was found to be stable in the gap.", "Counting from the valence-band top, the study from r²SCAN+rVV10's energies, in HSE06's gap of 1.43 eV on r²SCAN's structure, has no level in the gap.", "At a charge of 0, it has 3 Mo at 2.51 Å, where S had 3 Mo at 2.39 Å.", "The defect's own relaxation in HSE06 gained 0.00 eV at 0."], "on DD-RSH-CAM": ["Our DFT code then relaxed the perfect cell and one of the defect's structures in DD-RSH-CAM, on the same lattice but without dispersion forces. The perfect cell's atoms moved by up to 0.02 Å, which gained 0.13 eV, and the defect's structures were given the same moves beforehand. The valence-band top and the gap of 1.32 eV are DD-RSH-CAM's by our DFT code for the crystal's own cell, whose atoms were relaxed likewise, but on a k-mesh and with its symmetry kept. That narrowed the gap by 0.13 eV. DD-RSH-CAM's share of exact exchange falls from 100% at short range to 8% at long range, which is the inverse of the crystal's electronic permittivity, and is half way between at 0.3 Å. Where a band edge is made of d levels whose shell isn't full, DD-RSH-CAM's gap can be far too wide: by 1 to 3 eV in the monoxides from MnO to NiO (Liu et al., 2020, J. Phys.: Condens. Matter 32, 015502). In our tests it is 0.7 eV too wide in TiO₂, whose shell is empty, and in LiCoO₂, whose cobalt has no moment, it is 6.5 eV where HSE06 gives 4.2.", "At each structure's end our DFT code searched for a lower electronic state, with the net spin free. The atoms were held in that search, so it can miss a state that is lower only once they have moved. For the states that count it found none more than 0.03 eV lower.", "With r²SCAN+rVV10, VASP also relaxed the states that are stable or nearly so in a larger supercell, of 96 atoms whose images lie 12.7 Å apart, and corrected them likewise. That changed their energies by 0.00 eV at 0. In that cell they and the perfect crystal were last relaxed with four k-points in place of one, which by itself changed their energies by up to 0.01 eV. DD-RSH-CAM wasn't run in that cell, and its energies at those charges are given the same changes. Any other charge takes the change of the nearest one that was repeated.", "The defect is neutral at every Fermi level, with no level found in the gap. No positive state was found to be stable in the gap. No negative state was found to be stable in the gap.", "Counting from the valence-band top, the study from r²SCAN+rVV10's energies, in HSE06's gap of 1.4 eV, has no level in the gap.", "At a charge of 0, it has 3 Mo at 2.51 Å, where S had 3 Mo at 2.39 Å.", "The defect's own relaxation in DD-RSH-CAM gained 0.00 eV at 0."]}, "run_times": ["HSE06 single point, with a search for lower states, in our DFT code (48 atoms): 139 s on 8 vCPUs (AMD EPYC).", "HSE06 relaxation, with a search for lower states, in our DFT code, 2 runs (48 atoms): 68 to 312 s each on 8 vCPUs (AMD EPYC, Intel Xeon).", "HSE06 band edges of the host in our DFT code (3 atoms): 7 s on 16 vCPUs (AMD EPYC).", "HSE06 relaxation of the host's own cell in our DFT code (3 atoms): 12 s on 8 vCPUs (AMD EPYC).", "HSE06 band edges of the host in our DFT code (3 atoms): 26 s on 8 vCPUs (Intel Xeon).", "DD-RSH-CAM single point, with a search for lower states, in our DFT code (48 atoms): 165 s on 8 vCPUs (AMD EPYC).", "DD-RSH-CAM relaxation, with a search for lower states, in our DFT code, 2 runs (48 atoms): 103 to 215 s each on 8 vCPUs (AMD EPYC).", "DD-RSH-CAM band edges of the host in our DFT code (3 atoms): 7 s on 16 vCPUs (AMD EPYC).", "DD-RSH-CAM relaxation of the host's own cell in our DFT code (3 atoms): 15 s on 8 vCPUs (Intel Xeon).", "DD-RSH-CAM band edges of the host in our DFT code (3 atoms): 17 s on 8 vCPUs (Intel Xeon).", "HSE06 single point of a reference in our DFT code, 2 runs (3 to 32 atoms): 17 to 44 s each on 8 vCPUs (AMD EPYC).", "r²SCAN+rVV10 single point, with a search for lower states, in our DFT code, 2 runs (48 atoms): 67 to 92 s each on 8 vCPUs (AMD EPYC).", "r²SCAN+rVV10 single point of a reference in our DFT code, 2 runs (3 to 32 atoms): 3 to 9 s each on 8 vCPUs (AMD EPYC, Intel Xeon)."]}